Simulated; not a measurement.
{"series": "Core levels after adsorption of the compounds MCl4 on bare MgO(100)", "what_changes": "the central atom M", "about": "These values are gathered from the members' own records, and the series may have further members that aren't given here. A pair of members is compared in the methods that have both. The methods disagree on it if two put it in opposite orders, each by more than any stated margin, and it's otherwise too close to tell if one is within that margin. Signs are counted likewise. A percentage is null where the mean size is within the margin. Agreement between methods doesn't show that they're right.", "quantities": [{"quantity": "shift of the named atom's line from the free molecule's, in eV", "methods_and_checks": ["Plane-wave PAW DFT in VASP 6.6.1, as the difference of total energies with and without a core hole, corrected on a surface for the hole's periodic images. Each functional takes the same structure, which r²SCAN+rVV10 in our DFT code relaxed, mostly from a learned potential's proposal. Each element's binding energies are tied to one measured line, so the functionals' agreement on their size shows little, and it's their changes between members that test them. The runs have a frozen core, and on our test molecules r²SCAN's 2p shifts of Al, Si, P and S were on average 6 to 7% larger than all-electron PySCF's, by up to 0.6 eV, and some metals' were off by as large a share or more. A small shift whose initial- and final-state parts nearly cancel can be off by a larger one. A member with unlike atoms of an element gives the sort that its note names. Unless the quantity names an element, that atom can be of another element from one member to the next, as the one that binds comes first. Outside metals each face has its own zero, its vacuum level, so a change of binding energy between faces includes that of their potentials, and spectra wouldn't show it as it stands. Members can differ in their site and coverage, and their own records have the known errors."], "members": [{"member": "SiCl4", "note": "2p3/2 of Si in SiCl4, bonded to 4 Cl, and to O of the surface; counted from free SiCl4's Si bonded to 4 Cl; its sort is unchecked against measurements", "r²SCAN": -2.23, "HSE06": -2.23, "PBEsol": -2.26}, {"member": "ZrCl4", "note": "3d5/2 of Zr in ZrCl4, bonded to 4 Cl, and to O of the surface; counted from free ZrCl4's Zr bonded to 4 Cl; its own record has a doubt; its sort is unchecked against measurements. Its energy was slow to settle, probably as electrons drifted into a level that the hole pulls down, so every functional's value may include some or all of that transfer.", "r²SCAN": -2.42, "HSE06": -2.4, "PBEsol": -2.45}, {"member": "HfCl4", "note": "4f7/2 of Hf in HfCl4, bonded to 4 Cl, and to O of the surface; counted from free HfCl4's Hf bonded to 4 Cl; its own record has a doubt; its sort is unchecked against measurements. Its energy was slow to settle, probably as electrons drifted into a level that the hole pulls down, so every functional's value may include some or all of that transfer.", "r²SCAN": -2.45, "HSE06": -2.48, "PBEsol": -2.48}], "agreement": {"margin": 0.1, "all methods": {"on_each_member's_sign": {"agree": 3, "disagree": 0}, "on_each_pair's_order": {"agree": 2, "disagree": 0, "too_close_to_tell": 1}}, "HSE06 against r²SCAN": {"on_each_member's_sign": {"agree": 3, "disagree": 0}, "on_each_pair's_order": {"agree": 2, "disagree": 0, "too_close_to_tell": 1}, "mean_difference": -0.00333, "mean_absolute_difference_as_percent_of_the_mean_size": 0.7, "mean_absolute_difference_in_changes_between_members_as_percent_of_their_mean_size": 22.7}, "PBEsol against r²SCAN": {"on_each_member's_sign": {"agree": 3, "disagree": 0}, "on_each_pair's_order": {"agree": 2, "disagree": 0, "too_close_to_tell": 1}, "mean_difference": -0.03, "mean_absolute_difference_as_percent_of_the_mean_size": 1.3, "mean_absolute_difference_in_changes_between_members_as_percent_of_their_mean_size": 0.0}}}, {"quantity": "Cl 2p3/2 binding energy from the clean face's vacuum level, in eV", "methods_and_checks": ["Plane-wave PAW DFT in VASP 6.6.1, as the difference of total energies with and without a core hole, corrected on a surface for the hole's periodic images. Each functional takes the same structure, which r²SCAN+rVV10 in our DFT code relaxed, mostly from a learned potential's proposal. Each element's binding energies are tied to one measured line, so the functionals' agreement on their size shows little, and it's their changes between members that test them. The runs have a frozen core, and on our test molecules r²SCAN's 2p shifts of Al, Si, P and S were on average 6 to 7% larger than all-electron PySCF's, by up to 0.6 eV, and some metals' were off by as large a share or more. A small shift whose initial- and final-state parts nearly cancel can be off by a larger one. A member with unlike atoms of an element gives the sort that its note names. Unless the quantity names an element, that atom can be of another element from one member to the next, as the one that binds comes first. Outside metals each face has its own zero, its vacuum level, so a change of binding energy between faces includes that of their potentials, and spectra wouldn't show it as it stands. Members can differ in their site and coverage, and their own records have the known errors."], "members": [{"member": "SiCl4", "note": "2p3/2 of Cl in SiCl4, bonded to Si, and to Mg of the surface; its sort is unchecked against measurements", "r²SCAN": 203.88, "HSE06": 203.83, "PBEsol": 203.89}, {"member": "TiCl4", "note": "2p3/2 of Cl in TiCl4, bonded to Ti, and to Mg of the surface; its sort is unchecked against measurements", "r²SCAN": 203.33, "HSE06": 203.34, "PBEsol": 203.33}, {"member": "ZrCl4", "note": "2p3/2 of Cl in ZrCl4, bonded to Zr, and to Mg of the surface; its sort is unchecked against measurements", "r²SCAN": 203.44, "HSE06": 203.42, "PBEsol": 203.45}, {"member": "HfCl4", "note": "2p3/2 of Cl in HfCl4, bonded to Hf, and to Mg of the surface; its sort is unchecked against measurements", "r²SCAN": 203.54, "HSE06": 203.49, "PBEsol": 203.54}], "agreement": {"margin": 0.1, "all methods": {"on_each_member's_sign": {"agree": 4, "disagree": 0}, "on_each_pair's_order": {"agree": 4, "disagree": 0, "too_close_to_tell": 2}}, "HSE06 against r²SCAN": {"on_each_member's_sign": {"agree": 4, "disagree": 0}, "on_each_pair's_order": {"agree": 4, "disagree": 0, "too_close_to_tell": 2}, "mean_difference": -0.0275, "mean_absolute_difference_as_percent_of_the_mean_size": 0.0, "mean_absolute_difference_in_changes_between_members_as_percent_of_their_mean_size": 12.0}, "PBEsol against r²SCAN": {"on_each_member's_sign": {"agree": 4, "disagree": 0}, "on_each_pair's_order": {"agree": 5, "disagree": 0, "too_close_to_tell": 1}, "mean_difference": 0.005, "mean_absolute_difference_as_percent_of_the_mean_size": 0.0, "mean_absolute_difference_in_changes_between_members_as_percent_of_their_mean_size": 2.3}}}, {"quantity": "shift from the substrate's own line, of a surface atom that the species has changed, in eV", "methods_and_checks": ["Plane-wave PAW DFT in VASP 6.6.1, as the difference of total energies with and without a core hole, corrected on a surface for the hole's periodic images. Each functional takes the same structure, which r²SCAN+rVV10 in our DFT code relaxed, mostly from a learned potential's proposal. Each element's binding energies are tied to one measured line, so the functionals' agreement on their size shows little, and it's their changes between members that test them. The runs have a frozen core, and on our test molecules r²SCAN's 2p shifts of Al, Si, P and S were on average 6 to 7% larger than all-electron PySCF's, by up to 0.6 eV, and some metals' were off by as large a share or more. A small shift whose initial- and final-state parts nearly cancel can be off by a larger one. A member with unlike atoms of an element gives the sort that its note names. Unless the quantity names an element, that atom can be of another element from one member to the next, as the one that binds comes first. Outside metals each face has its own zero, its vacuum level, so a change of binding energy between faces includes that of their potentials, and spectra wouldn't show it as it stands. Members can differ in their site and coverage, and their own records have the known errors."], "members": [{"member": "SiCl4", "note": "2p3/2 of surface Mg bonded to 5 O, and to Cl of the species; its sort is unchecked against measurements", "r²SCAN": 0.88, "HSE06": 0.91, "PBEsol": 0.85}, {"member": "TiCl4", "note": "2p3/2 of surface Mg bonded to 5 O, and to Cl of the species; its sort is unchecked against measurements", "r²SCAN": 0.89, "HSE06": 0.93, "PBEsol": 0.85}, {"member": "ZrCl4", "note": "2p3/2 of surface Mg bonded to 5 O, and to Cl of the species; its sort is unchecked against measurements", "r²SCAN": 0.91, "HSE06": 0.94, "PBEsol": 0.87}, {"member": "HfCl4", "note": "2p3/2 of surface Mg bonded to 5 O, and to Cl of the species; its sort is unchecked against measurements", "r²SCAN": 0.88, "HSE06": 0.92, "PBEsol": 0.85}], "agreement": {"margin": 0.1, "all methods": {"on_each_member's_sign": {"agree": 4, "disagree": 0}, "on_each_pair's_order": {"agree": 0, "disagree": 0, "too_close_to_tell": 6}}, "HSE06 against r²SCAN": {"on_each_member's_sign": {"agree": 4, "disagree": 0}, "on_each_pair's_order": {"agree": 0, "disagree": 0, "too_close_to_tell": 6}, "mean_difference": 0.035, "mean_absolute_difference_as_percent_of_the_mean_size": 3.9, "mean_absolute_difference_in_changes_between_members_as_percent_of_their_mean_size": null}, "PBEsol against r²SCAN": {"on_each_member's_sign": {"agree": 4, "disagree": 0}, "on_each_pair's_order": {"agree": 0, "disagree": 0, "too_close_to_tell": 6}, "mean_difference": -0.035, "mean_absolute_difference_as_percent_of_the_mean_size": 3.9, "mean_absolute_difference_in_changes_between_members_as_percent_of_their_mean_size": null}}}]}